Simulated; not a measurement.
{"material": "amorphous Si₄₄Se₅₆", "nominal_atomic_percent": {"Se": 56.0, "Si": 44.0}, "how_its_cells_were_made": "A learned potential (a NEP) cooled 6 melts of about 100 atoms (starting temperature 1200 K) at 0.7 K/ps, under 0.3 GPa, and another, PET-MAD, annealed them. VASP, in r²SCAN+rVV10 without spin, then relaxed each glass's atoms and volume at 0 K. The melts were cooled under a load, which was chosen to bring six trial glasses near their measured densities. So fast a quench leaves more disorder than a real glass has, and the composition may really crystallise or unmix.", "cell": "Number 5 of 6. One cell's values scatter about the glass's.", "atoms_in_the_cell": {"Se": 56, "Si": 44}, "structure": {"method": "A learned potential's quench, last relaxed in r²SCAN+rVV10 by our DFT code.", "cubic_cell_side_angstrom": 14.222, "positions_angstrom": {"Se": [[2.77, 8.25, 3.77], [14.21, 10.21, 5.22], [0.61, 3.36, 2.01], [7.33, 4.15, 1.18], [4.12, 12.71, 8.28], [4.34, 12.76, 14.0], [1.35, 4.26, 11.05], [1.27, 11.5, 13.52], [8.11, 4.5, 8.58], [13.24, 4.05, 7.9], [7.99, 7.82, 12.64], [5.25, 1.94, 12.94], [7.49, 12.02, 7.95], [3.3, 7.46, 12.03], [13.83, 9.3, 1.77], [1.76, 1.3, 13.32], [12.57, 3.06, 13.2], [2.41, 1.92, 8.31], [7.46, 1.76, 3.87], [5.67, 2.85, 6.64], [7.79, 0.08, 0.72], [3.34, 4.85, 0.16], [0.07, 6.36, 13.56], [12.8, 4.99, 4.34], [9.61, 9.64, 5.05], [2.85, 1.07, 3.51], [5.65, 7.47, 1.26], [10.97, 8.05, 8.84], [4.24, 5.56, 8.25], [7.39, 12.36, 4.2], [2.17, 4.67, 5.68], [0.18, 7.6, 9.48], [5.93, 8.52, 5.63], [7.12, 10.74, 0.91], [9.22, 2.19, 11.47], [6.18, 4.7, 11.43], [13.78, 1.76, 5.23], [6.39, 1.19, 9.72], [10.26, 11.51, 1.79], [8.55, 6.61, 3.61], [5.48, 10.4, 11.44], [3.27, 9.18, 9.02], [6.72, 7.96, 9.05], [11.32, 1.8, 2.3], [12.42, 0.71, 8.91], [11.94, 14.01, 13.08], [0.82, 13.42, 6.59], [10.15, 2.26, 6.26], [11.74, 11.36, 7.72], [11.87, 8.45, 12.47], [13.64, 12.98, 2.14], [2.43, 11.73, 2.68], [11.1, 13.14, 4.7], [0.92, 12.14, 9.9], [11.78, 5.21, 10.84], [5.12, 4.92, 3.83]], "Si": [[12.61, 10.4, 11.49], [11.19, 10.2, 9.62], [1.23, 9.89, 3.3], [10.81, 13.36, 8.3], [12.73, 0.42, 0.93], [2.89, 0.02, 7.07], [5.56, 0.38, 0.38], [7.73, 8.67, 4.15], [8.07, 0.23, 11.01], [6.7, 5.9, 2.51], [7.42, 9.14, 10.96], [9.9, 14.18, 6.31], [0.7, 10.55, 11.52], [8.97, 9.3, 0.1], [3.52, 11.71, 4.72], [12.21, 2.14, 7.17], [1.69, 11.33, 6.22], [6.09, 0.88, 5.5], [13.57, 11.27, 0.59], [8.92, 12.8, 9.59], [6.2, 9.32, 2.45], [0.02, 3.98, 5.86], [4.59, 9.67, 4.15], [8.0, 13.1, 12.99], [4.37, 1.7, 1.91], [14.19, 2.06, 0.24], [3.45, 2.59, 14.18], [6.33, 5.7, 9.39], [6.14, 11.67, 13.19], [7.48, 3.14, 10.31], [9.58, 11.62, 3.85], [2.05, 5.68, 12.69], [7.66, 13.47, 6.2], [2.38, 11.17, 8.44], [11.79, 11.72, 13.26], [1.81, 8.63, 10.7], [3.61, 3.57, 7.25], [9.18, 10.76, 10.7], [6.01, 3.13, 2.75], [4.05, 14.06, 5.03], [9.51, 11.24, 13.0], [12.34, 7.38, 10.51], [13.6, 4.73, 12.12], [12.99, 2.96, 3.28]]}}, "density": {"method": "The volume that VASP's r²SCAN+rVV10 gave after the learned potential's quench.", "known_error": "It was about 4% under the measured density in 32 chalcogenide glasses and films.", "g_per_cm3": 3.27}, "thermal_conductivity": {"method": "Calculated by the harmonic theory of Allen and Feldman, in r²SCAN+rVV10 without spin, by our plane-wave PAW DFT code. That relaxed the cell's atoms again at its volume, to 0.003 eV/Å, and found its force constants by perturbation theory, at 300 eV and Γ. They were interpolated to 4×4×4 wavevectors, with the long-ranged forces of the Born charges. A mode's diffusivity sums its couplings to the others by the heat flux, and we gave that sum's delta function a Gaussian's standard deviation of 0.57 meV, which is four spacings of the lower half of the modes. The modes have Bose–Einstein statistics, and the structure is frozen at every temperature. Anharmonicity, the long free paths of sound waves, any electrons' heat and a film's interfaces are left out.", "known_error": "It usually reads low, and it failed its check on changes. For about 35 chalcogenide glasses and films at room temperature, it gave a median of about 0.75 of the measured value, and 0.6 to 1.15 for eight in ten. Most bulk selenides read about 0.7, as did Ge₂Sb₂Te₅, the best-measured film, while one laboratory's films and two Te-rich glasses mostly read high. It followed the changes among bulk Ge–Ga–Se glasses, but among like tellurides it did worse than assuming none. Other temperatures are unchecked, and many such glasses soften or crystallise below 600 K.", "at_300_k_w_per_m_k": 0.186, "along_x_y_and_z_at_300_k_w_per_m_k": [0.15, 0.222, 0.186], "by_temperature_w_per_m_k": {"100 K": 0.143, "150 K": 0.162, "200 K": 0.174, "250 K": 0.181, "300 K": 0.186, "400 K": 0.192, "500 K": 0.194, "600 K": 0.196}}, "dielectric_response": {"method": "Perturbation theory in r²SCAN+rVV10 by our DFT code, on one shifted k-point, with the ions' part from the harmonic modes at Γ. One soft mode can dominate that part in a cell.", "known_error": "These weren't checked against measurements, and defect levels in a quenched cell's gap can inflate them. In 99 chalcogenide cells the electronic constant was a median 6% above that of a method in VASP, and the static one 9%.", "electronic_dielectric_constant": 5.74, "static_dielectric_constant": 7.46, "mean_born_charges_e": {"Se": -1.27, "Si": 1.61}}, "run_times": ["r²SCAN+rVV10 relaxation, perturbation theory with a field and Allen–Feldman sums in our DFT code (100 atoms): 761 s on 16 vCPUs (AMD EPYC)."]}